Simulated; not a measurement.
{"formula": "AgHgCl4", "space_group": "P2_1/c", "property": "electric field gradients and quadrupole couplings", "method": {"name": "r²SCAN+rVV10", "program": "dft", "known_error": "These runs use the DFT code's usual PAW data, as the ground state did."}, "notes": ["The gradients are for atoms at rest. Vzz is the tensor's principal value of largest size. A coupling is the size of eQVzz/h, for the isotope's tabulated quadrupole moment Q (Stone, IAEA, INDC(NDS)-0833, 2021). A site's number counts its element's sites in the structure's order.", "Spin–orbit coupling is left out, which can move the gradients at and beside Hg. In our tests it moved some heavy elements' by next to nothing, and Bi's in Bi₂Se₃ by over half.", "We haven't compared a gradient at Hg with measurement, so the known error doesn't cover it.", "The gradients are those of the magnetic state, whose order, uneven filling of the orbitals or slight distortion can give a site a gradient or an asymmetry that the structure's symmetry forbids. Where it makes a site's atoms differ, the largest is given. An NQR line leaves out the hyperfine field of that order, which would split it.", "The remaining notes are on the crystal's structure and ground state.", "Without a U, the gap in r²SCAN+rVV10 of a compound with moments on an open d shell can be several times too narrow.", "r²SCAN+rVV10 can choose the wrong magnetic order, or give one to a crystal that really has none."], "caution": "The crystal's structure or ground state is in some doubt; see the notes after the results.", "structure": {"cell": {"a": 7.209, "b": 3.711, "c": 12.933, "beta": 118.3}, "sites": [["Ag", "2a", 0, 0, 0], ["Hg", "2d", 0.5, 0, 0.5], ["Cl", "4e", 0.015, 0.0018, 0.3751], ["Cl", "4e", 0.4693, 0.5993, 0.6329]], "relaxed_in": "r²SCAN+rVV10", "starting_structure": "a calculated one from the Alexandria database"}, "values": {"sites": {"Ag": {"Vzz_1e21_V_per_m2": -7.96, "asymmetry": 0.42}, "Hg": {"Vzz_1e21_V_per_m2": -47.6, "asymmetry": 0.37, "Vzz_axis": "towards a neighbouring Cl", "isotope": "201Hg", "quadrupole_coupling_size_MHz": 446, "highest_NQR_line_MHz": 228}, "Cl1": {"Vzz_1e21_V_per_m2": -13.3, "asymmetry": 0.16, "isotope": "35Cl", "quadrupole_coupling_size_MHz": 26.2, "highest_NQR_line_MHz": 13.2}, "Cl2": {"Vzz_1e21_V_per_m2": 18.2, "asymmetry": 0.13, "isotope": "35Cl", "quadrupole_coupling_size_MHz": 36.0, "highest_NQR_line_MHz": 18.1}}}, "ground_state": {"method": "r²SCAN+rVV10", "program": "dft", "energy_above_hull_meV_per_atom": 25, "magnetic_order": "antiferromagnetic"}, "notes_on_the_results": {"notes": ["The remaining notes are on the crystal's structure and ground state.", "A non-collinear magnetic order, of which none was calculated, is likely to be lower."]}, "run_times": {"this_property": ["r²SCAN+rVV10 single point with electric field gradients (12 atoms, 140 k-points, spin-polarised): 84 s on 4 vCPUs (Intel Xeon)."]}}